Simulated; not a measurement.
{"molecule": "SiHBr3", "what": "The cross section and rate for the ionisation of tribromosilane by electrons, with its polarisability, in the gas", "formula": "HBr3Si", "about": "Each species is calculated as one molecule in vacuum, in its lowest form found. Molecules are chosen to fill series, and some have never been made.", "series": ["The ions of MHBr3, in the gas", "The ions of SiBr3X, in the gas", "The ions of SiHX3, in the gas", "The ions of SiH₄₋ₙBrₙ, in the gas", "The ions of SiHBrₙ, in the gas"], "method": {"structure": "The lowest form found of the neutral, a singlet, from starts that the learned potential OrbMol-v2 proposed. It was relaxed in ωB97X-D3(BJ), in PySCF.", "cross_section": "The binary-encounter-Bethe (BEB) model of Kim and Rudd (Phys. Rev. A 50, 3954), a formula with no fitted constant, on the binding and kinetic energies of Hartree–Fock orbitals from PySCF 2.15.1. Those are in def2-TZVP. The level with the largest share (94%) of the orbital that ωB97X-D3(BJ)'s ion lacks is moved to ωB97M-V's vertical ionisation energy, as is any that lies above that, and the others keep Hartree–Fock's energies, which are often too deep. The rates depend strongly on those levels, so they're rougher than the peak. It's the total over all the ions that a collision gives, but leaves out excitation followed by autoionisation. Orbitals of like energies are listed together. Atoms beyond Ne have that basis uncontracted, and SBKJC core potentials, after Huo and Kim (Chem. Phys. Lett. 319, 576). Ionisation from those cores is left out.", "on_G₀W₀'s_levels": "The same sum, on ωB97X-D3(BJ)'s orbitals in that basis, with their binding energies from PySCF's G₀W₀ (density-fitted, by analytic continuation), and with no level moved. Each estimates a band of the photoelectron spectrum, without spin–orbit coupling, though beyond about 20 eV a real band often breaks up into satellites. Levels that DFT puts deeper than 40 eV only keep DFT's energies, and are marked so. A level's make-up is Löwdin's, in the free atoms' orbitals.", "dipole_and_polarisability": "ωB97M-V without its VV10 term, in PySCF, with all electrons in x2c-TZVPPall and diffuse functions. The polarisability is the electronic part alone, from the dipole in small static fields."}, "checks_against_measurements": ["On 13 measured peak cross sections of main-group molecules (etchants, CO2 and halides of Si, Ga, Ge and Sn), BEB on Hartree–Fock's levels is off by a mean of 1.54 Å² (20.6%), and it misses the limits that were set beforehand (20% in values, 50% in their differences, and 85% of those with the right sign). Its mean signed error is -9.8%, and its largest is 3.71 Å². Its differences between related molecules are 38% off, and 10 of the 11 that are clearly not zero have the right sign. On those 13, BEB on G₀W₀'s levels is off by 22.7%, and misses the limits too. On 7 more (alcohols, oxides of nitrogen and C2H2), which are too few to judge, the two are off by 12.5% and 20.6%, or 16.1% and 19.5% with a rough value for SiMe4.", "The rates, and the cross sections away from the peak, aren't checked.", "On 240 measured photoelectron bands up to 20 eV, of 50 small closed-shell molecules with no metal (matched in order), G₀W₀ is off by a mean of 0.24 eV (1.6%) and at most 1.0 eV, which passes the limit of 3% that was set beforehand. On 58 measured first bands of closed shells, many with heavy atoms, G₀W₀ is off by a mean of 0.15 eV (1.3%) and at most 0.5 eV, which passes the limit of 3% that was set beforehand. Radicals' aren't checked.", "On 16 measured polarisabilities (of hydrides, halides, three metallocenes and OsO4), ωB97M-V is off by a mean of 0.31 Å³ (3.6%), which passes the limit of 6% that was set beforehand, as do its trends. Its mean signed error is -2.2%, and its largest is 0.93 Å³. Its differences between related molecules are 11% off, and 23 of the 23 that are clearly not zero have the right sign."], "vertical_ionisation_energy_eV": {"ωB97M-V": 10.79, "PBE0-D3(BJ)": 10.37, "r²SCAN-D4": 10.18, "B2GP-PLYP-D3(BJ)": 10.62, "CCSD(T)": 10.83}, "Hartree–Fock_orbitals_[binding_eV,kinetic_eV,electrons]": [[11.4, 19.4, 2, "moved to the ionisation energy"], [11.8, 18.8, 6], [12.4, 17.7, 4], [14.5, 17.1, 4], [15.1, 14.9, 2], [19.3, 12.8, 2], [28.6, 13.5, 4], [29.6, 11.2, 2]], "BEB_cross_section_Å²": {"12 eV": 0.236, "15 eV": 2.31, "20 eV": 6.17, "30 eV": 10.8, "50 eV": 14.1, "70 eV": 14.3, "100 eV": 13.4, "200 eV": 10.1, "500 eV": 5.63, "1000 eV": 3.34}, "its_peak": {"eV": 63, "Å²": 14.4}, "BEB_rate_coefficient_for_Maxwellian_electrons_m³_per_s": {"kT = 2 eV": {"value": 3.1e-16, "with_the_methods'_highest_and_lowest_ionisation_energies": [3.1e-16, 3.5e-16]}, "kT = 3 eV": {"value": 3e-15, "with_the_methods'_highest_and_lowest_ionisation_energies": [2.9e-15, 3.2e-15]}, "kT = 5 eV": {"value": 2.1e-14, "with_the_methods'_highest_and_lowest_ionisation_energies": [2.1e-14, 2.2e-14]}, "kT = 10 eV": {"value": 1.1e-13, "with_the_methods'_highest_and_lowest_ionisation_energies": [1.1e-13, 1.1e-13]}}, "on_G₀W₀'s_levels": {"G₀W₀_levels_[binding_eV,kinetic_eV,electrons,make-up]": [[10.9, 19.7, 2, "100% Br 4p"], [11.3, 19.0, 6, "93% Br 4p"], [11.8, 17.8, 4, "98% Br 4p"], [13.7, 17.1, 4, "75% Br 4p"], [14.2, 14.6, 2, "39% Br 4p, 33% Si 3p"], [17.9, 12.9, 2, "33% Si 3s, 32% Br 4p"], [24.4, 13.7, 4, "86% Br 4s"], [25.5, 11.2, 2, "76% Br 4s"]], "BEB_cross_section_Å²": {"12 eV": 0.473, "15 eV": 3.02, "20 eV": 7.2, "30 eV": 12.3, "50 eV": 15.6, "70 eV": 15.7, "100 eV": 14.7, "200 eV": 10.9, "500 eV": 6.04, "1000 eV": 3.57}, "its_peak": {"eV": 61, "Å²": 15.9}, "BEB_rate_coefficient_for_Maxwellian_electrons_m³_per_s": {"kT = 2 eV": 4e-16, "kT = 3 eV": 3.7e-15, "kT = 5 eV": 2.5e-14, "kT = 10 eV": 1.2e-13}, "agreement": "Its first level, at 10.85 eV, is within 1% of ωB97M-V's vertical ionisation energy without its spin–orbit shift. Its peak is 10% above that on Hartree–Fock's levels, and its rate at kT = 3 eV is 24% above theirs."}, "in_ωB97M-V": {"dipole_moment_D": 0.65, "mean_polarisability_Å³": 13.2}, "atoms_in_ωB97X-D3(BJ)_Å": "Si 0.000 0.000 0.000; H -0.198 -1.036 -1.019; Br -1.933 0.884 0.521; Br 0.900 -0.898 1.782; Br 1.327 1.551 -0.790", "run_times": ["ωB97X-D3(BJ) relaxations of a neutral species, with its vibrations, and its single points in four functionals and with spin–orbit coupling, and its ions at that structure, its Hartree–Fock orbitals and its dipole in small fields, in PySCF (5 atoms): 446 s on 4 vCPUs (AMD EPYC).", "ωB97X-D3(BJ) single points of a neutral and its cation, with the neutral's Hartree–Fock orbitals and G0W0 levels, in PySCF (5 atoms): 133 s on 4 vCPUs (AMD EPYC)."]}